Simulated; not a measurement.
{"formula": "Sc4GeC2Sb", "space_group": "P-6m2", "property": "optical response and colour of a metal", "method": {"name": "r²SCAN", "program": "dft", "known_error": "In our tests on 21 metals, its reflectance near 633 nm missed the measured one by 4 percentage points in the median, but by 19 to 28 in copper, TiN and AuAl₂, and in an earlier test by 38 in VN."}, "notes": ["The spectrum is that of independent particles, without local fields or spin–orbit coupling. The free electrons' damping isn't calculated, but taken as 0.1 eV. The transitions between bands are smeared by 0.1 eV, and their lifetimes, which would smooth peaks and dips, are left out.", "A reflectance is a flat surface's at normal incidence, and the colour is that of its mirror reflection in daylight. They and ε are means over polarisations. The film is free-standing and has that mean ε, and the sunlight is AM1.5G. The sphere is far smaller than the wavelength, and a value for a range is a mean over photon energy.", "The lowest plasmon is taken as the first energy at which ε₁ rises through zero with an ε₂ under 2, or under 5 if that zero is sharp. The strongest peak of energy loss can lie far higher. Over 8 eV ε₁ often grazes zero, so the plasmon can be many eV wide, and another zero could have counted. Its energy hasn't been tested against measurement."], "structure": {"cell": {"a": 3.374, "c": 14.063}, "sites": [["Sc", "2g", 0, 0, 0.3278], ["Sc", "2h", "1/3", "2/3", 0.1552], ["Ge", "1a", 0, 0, 0], ["C", "2i", "2/3", "1/3", 0.2454], ["Sb", "1d", "1/3", "2/3", 0.5]], "relaxed_in": "r²SCAN", "starting_structure": "a calculated one from the Open Quantum Materials Database"}, "values": {"unscreened_plasma_energy_of_free_electrons_eV": 4.67, "least_unscreened_plasma_energy_over_polarisations_eV": 0.97, "polarisation_of_plasmon_and_onset": "across c", "lowest_plasmon_eV": 14.8, "interband_onset_eV": null, "reflectance_percent": {"450 nm": 47, "550 nm": 53, "633 nm": 57, "650 nm": 57}, "permittivity_at_633_nm": {"ε1": -2.0, "ε2": 17}, "interband_ε2": {"0.5 eV": 9.2, "0.75 eV": 24, "1 eV": 11, "1.25 eV": 16, "1.5 eV": 20, "2 eV": 16, "3 eV": 9.0, "5 eV": 8.3}, "plasmonic_quality_−ε1/ε2_at_633_nm": 0.12, "colour_CIELAB": {"L*": 78, "a*": 1, "b*": 7, "C*": 7}, "sunlight_absorbed_by_an_opaque_piece_percent": 46, "daylight_through_a_10_nm_film_percent": 32, "width_of_hyperbolic_range_eV": 0.29, "absorption_of_a_small_sphere_in_water_um2_per_um3": {"400 to 700 nm": 19, "700 to 1350 nm": 5.0}, "mean_interband_ε2_from_800_to_2500_nm": 16}, "ground_state": {"method": "r²SCAN", "program": "dft", "energy_above_hull_meV_per_atom": 18, "magnetic_order": "none"}, "notes_on_the_results": {"notes": ["The free electrons' plasma energy is 4.67 eV (5.7 across c and 1.0 along c). The plasmon is given for light polarised across c, where the crystal conducts best. That polarisation's ε₁ first rises through zero at 1.38 eV, but with an ε₂ of 21 that is too damped to count as a plasmon. The lowest zero that is sharp, or has little loss, is the plasmon at 14.80 eV.", "Up to 8 eV, the mean ε₂ of the transitions between bands has local peaks of 25 at 0.8 eV, 24 at 1.6 eV and 10 at 4.4 eV. For light polarised across c, the ε₂ of the transitions between bands is already over 1 at 0.3 eV, the lowest energy that is looked at, so no onset is given. A clear window, in which it stays under 1 just above the plasmon, is looked for only where the plasmon lies under 5 eV.", "At 633 nm, by axis, ε is −9.4 + 19i across c and 13 + 13i along c. Depending on the polarisation, it reflects 64% across c and 42% along c, a contrast of 22 points.", "Between 0.5 and 5 eV, a small sphere of it in water absorbs with its most prominent peak at 3.68 eV, where its cross-section for each volume is 37 μm² per μm³ and ε is 0.25 + 6.9i for the polarisation that absorbs most. By 5 eV that cross-section has risen further, to 57. The sphere's plasmon needs ε₁ near −3.5 and a small ε₂.", "From 0.34 eV to 0.63 eV the crystal is hyperbolic: ε₁ is negative for one polarisation and positive for another, and in both larger in size than ε₂. The loss matters least at 0.44 eV, where ε is −127 + 42i across c and 17 + 14i along c. Its lower end is set by the positive ε₁, and just beyond it ε is 14 + 15i along c. Its upper end is set by the positive ε₁, and just beyond it ε is 13 + 13i along c."]}, "run_times": {"this_property": ["r²SCAN single point with independent-particle optics (8 atoms, 507 k-points, 104 bands, k·p interpolation between the k-points): 81 s on 4 vCPUs (AMD EPYC)."]}}